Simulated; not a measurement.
{"formula": "TaFeNi", "space_group": "Imma", "property": "magnetic ground state among collinear orders", "method": {"name": "r²SCAN", "program": "dft", "known_error": "On metals of V to Ni other than oxides and halides in our tests, it told rightly whether a magnet has a net moment or is an antiferromagnet in 82 of 96, made strong magnets' net moments 14% too large on average, and gave moments to 13 of 22 that have no magnetic order. Its competing phases and elements may have used any of our builds. Put on one zero, their energies agreed within 0.13 meV per atom in nine of ten, but about one magnetic run in fifty ended in another state."}, "notes": ["The moments are spins alone, and a site's is that within a sphere whose radius is about 0.4 of its atom's shortest bond.", "The values with spin–orbit coupling rest on a further run, with no atom moved and the spins started along c. All the others leave it out.", "r²SCAN puts the magnetic metals Cr, Fe and Co too low in energy beside many of their compounds, so one that has been made can seem unstable, most of all where that element is among its competing phases.", "Plain r²SCAN's moments in the antiferromagnetic metals that we tested were about right where the measured ones are large, but 1 to 2 μB too high where those are about 2 μB or less. Plain r²SCAN also gives moments, small or large, to many metals that have no magnetic order."], "caution": "Some of these results are doubtful; see the notes after them.", "structure": {"cell": {"a": 4.748, "b": 4.799, "c": 6.853}, "sites": [["Ta", "4e", 0, 0.25, 0.6235], ["Fe", "4c", 0.25, 0.25, 0.25], ["Ni", "4a", 0, 0, 0]], "relaxed_in": "r²SCAN", "starting_structure": "a calculated one from the Alexandria database"}, "values": {"magnetic_order": "antiferromagnetic", "kind_of_order_is_decided_in_this_method": true, "net_moment_μB_per_formula_unit": 0.0, "site_moments_μB": {"Ta": [0.11, -0.11], "Fe": [2.4, -2.4], "Ni": [0.34, -0.34, 0.0]}, "with_spin_orbit": {"sizes_of_spin_moments_μB": {"Fe": 2.41, "Ni": {"from": 0.0, "to": 0.35}}}, "without_it_on_the_same_k_points": {"sizes_of_spin_moments_μB": {"Fe": 2.41, "Ni": {"from": 0.0, "to": 0.35}}}, "list_of_orders": [{"order": "the ground state's order (spins opposed in none of the Fe–Fe pairs at 2.37 Å, half at 4.18 Å and all at 6.83 Å)", "energy_meV_per_magnetic_atom": -23}, {"order": "spins opposed in none of the Fe–Fe pairs at 2.37 Å, half at 4.18 Å and none at 6.83 Å", "energy_meV_per_magnetic_atom": -17.3}, {"order": "parallel spins", "energy_meV_per_magnetic_atom": 0}, {"order": "spins opposed in none of the Fe–Fe pairs at 2.37 Å, all at 4.18 Å and none at 6.83 Å", "energy_meV_per_magnetic_atom": 5.5}, {"order": "spins opposed in all of the Fe–Fe pairs at 2.37 Å, none at 4.18 Å and none at 6.83 Å", "energy_meV_per_magnetic_atom": 91}]}, "ground_state": {"method": "r²SCAN", "program": "dft", "energy_above_hull_meV_per_atom": 81}, "notes_on_the_results": {"notes": ["By their coarse meshes of k-points, the list's energies can be several meV off.", "Spins are parallel out to 2.37 Å, and opposed in half of the Fe–Fe pairs at 4.18 Å and in none at 4.75 Å. The spins form alternating (011) layers, 3.9 Å apart.", "This is the lowest state found from 17 collinear starts. The list's distances and energies, per Fe, are from rougher runs with fewer k-points, on the structure relaxed from parallel spins. With the two compared states relaxed and with the full k-points, this state lies 24 meV per Fe below parallel spins. The list leaves out further states, from +69 up.", "In its magnetic order, a distortion strains the crystal by up to 0.3%, which is averaged out in the structure that is given."]}}